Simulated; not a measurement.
{"formula": "Cs2VCl6", "space_group": "I4/mmm", "property": "band gap", "method": {"name": "HSE06, without phonons or spin–orbit coupling", "program": "dft", "known_error": "In our tests on 44 magnetic insulators of 3d metals, HSE06 missed the measured gap, mostly an edge of absorption, by 0.7 eV on average, and was usually too wide."}, "notes": ["HSE06 can hold up moments and open a false gap in a compound that is really a metal, as many with one d electron or a mixed valence are.", "Coordinates of k are in the reciprocal axes of the conventional cell.", "The remaining notes are on the crystal's structure and ground state.", "r²SCAN+U+rVV10 can choose the wrong magnetic order, or give one to a crystal that really has none.", "A U can give moments to a compound with one d electron that really has none, as it does the metal SrVO₃, and VO₂, whose ions really pair."], "caution": "The crystal's structure or ground state is in some doubt; see the notes after the results.", "structure": {"cell": {"a": 7.104, "c": 10.243}, "sites": [["Cs", "4d", 0, 0.5, 0.25], ["V", "2a", 0, 0, 0], ["Cl", "4e", 0, 0, 0.2285], ["Cl", "8h", 0.2304, 0.2304, 0]], "relaxed_in": "r²SCAN+U+rVV10 (U = 1 eV on V)", "starting_structure": "a calculated one from the Open Quantum Materials Database"}, "values": {"band_gap_eV": 2.41, "gap_type": "direct", "valence_top_at": "zone-boundary point k = (0, 0, 1)", "conduction_bottom_at": "zone-boundary point k = (0, 0, 1)", "least_direct_gap_eV": 2.41, "sizes_of_the_largest_moments_within_atomic_spheres_μB": {"V": 0.95}}, "ground_state": {"method": "r²SCAN+U+rVV10", "program": "dft", "energy_above_hull_meV_per_atom": 0, "band_gap_eV": 1.01, "magnetic_order": "ferromagnetic", "kind_of_order_is_decided_in_this_method": false}, "notes_on_the_results": {"notes": ["Both edges belong to the majority spin.", "The remaining notes are on the crystal's structure and ground state.", "The magnetic order is undecided, since the lowest states are too close to rank with confidence. The spins lie 7.1 Å or more apart and hardly couple, so they would be paramagnetic at all but the lowest temperatures.", "The gap depends on the order: in r²SCAN+U+rVV10 and on the same k-points, another state, with opposed spins and no net moment, has a gap that is 0.22 eV wider."]}, "run_times": {"this_property": ["HSE06 single point with band energies (9 atoms, 3×3×3 k-mesh, bands at 5 k-points, spin-polarised): 29 s on 16 vCPUs (Intel Xeon)."]}}